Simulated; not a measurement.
{"formula": "ZrCuAu", "space_group": "P-6m2", "property": "Mössbauer parameters", "of": {"nucleus": "197Au"}, "method": {"name": "r²SCAN", "program": "dft", "known_error": "Those of linear gold(I) were 11 to 38% too small, and those of square-planar gold(III) up to 1.9 mm/s off, most of all where the measured one is near zero."}, "notes": ["Spin–orbit coupling is left out, which can move the gradients at and beside Au. In our tests it moved some heavy elements' by next to nothing, and Bi's in Bi₂Se₃ by over half.", "The line was fitted to shifts from −1.47 to +2.45 mm/s, so one outside that range may be further off."], "values": {"sites": {"Au": {"isomer_shift_mm_per_s": null, "quadrupole_splitting_mm_per_s": 2.71, "Vzz_1e21_V_per_m2": 25.5, "asymmetry": 0, "Vzz_axis": "along c"}}}, "structure": {"cell": {"a": 4.481, "c": 2.919}, "sites": [["Zr", "1a", 0, 0, 0], ["Cu", "1d", "1/3", "2/3", 0.5], ["Au", "1f", "2/3", "1/3", 0.5]], "relaxed_in": "r²SCAN", "starting_structure": "a calculated one from the Alexandria database"}, "ground_state": {"method": "r²SCAN", "program": "dft", "energy_above_hull_meV_per_atom": 55, "magnetic_order": "none"}, "notes_on_the_results": {"notes": ["The parameters are for atoms at rest. Velocities are for the γ ray of 77.3 keV. The splitting has the sign of eQVzz, for the ground level's tabulated quadrupole moment Q of +547 mb (Stone, IAEA, INDC(NDS)-0833, 2021).", "At Au the isomer shift comes out as +4.46 mm/s.", "By Löwdin's projections in the DFT code, Au's d orbitals hold 9.58 electrons, and dxy + dx²−y² − (dxz + dyz)/2 − dz² is −0.04, with z along the axis of Vzz. These counts move charge from anions to cations, so they compare only between sites with like neighbours, and to about 0.03 electron. A positive imbalance makes Vzz more positive, but uneven p orbitals, which aren't counted, often outweigh it.", "The isomer shift is against a source in Pt, from the density at the nucleus by a straight line that is fitted to the measured shifts of 12 sites. It misses those by nearly a fifth of their range, so the shift isn't given as a value."]}, "run_times": {"this_property": ["r²SCAN single point with electric field gradients (3 atoms, 23,750 k-points): 1.8 min on 4 vCPUs (Intel Xeon).", "r²SCAN single point with electric field gradients on a coarser k-mesh as a check (3 atoms, 9,072 k-points): 38 s on 4 vCPUs (Intel Xeon).", "r²SCAN single point (3 atoms, 5,175 k-points): 22 s on 4 vCPUs (AMD EPYC).", "Together these used 11 vCPU-minutes."]}}